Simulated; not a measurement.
{"formula": "MgFeTi4O10", "space_group": "Amm2", "property": "orbital make-up of the electronic states", "method": {"name": "r²SCAN+U (U = 2.5 eV on Fe and 1.4 eV on Ti), with Löwdin's projections of the states", "program": "our DFT code", "known_error": "In our tests on eleven compounds of Cr to Ni, VASP's U, which acts on other orbitals than our DFT code's, gave the d states 1 to 9 points more of the valence edge, in one made the lowest empty state another band's, and moved the d states' centre up by up to 0.4 eV and the anion's p down by up to 0.6 in the five where those were compared, while another choice of orbitals often changes a share by 10 to 60% of itself."}, "notes": ["Our DFT code projects the states on free atoms' orbitals, made orthogonal by Löwdin's method, and our own script averages over energy, so counts and shares are approximate.", "A shell's centre is the mean energy of the middle 80% of its filled states, over all its element's atoms, and its marks are the means around their 10% and 90% points. Its count includes its share of the bonds, so a formally empty shell has one too.", "What a shell has below the lowest energy that is counted, as in the 2s bands of N, O and F, is left out, so its count can be short.", "Energies are from the valence-band top, and states are counted down to −12 eV. A shell may have gaps between its marks, so its centre is a mean and needn't be a level. Weight in a distant band can pull a mark far out, and the centre too.", "The U lowers the filled states of the shell that it acts on and raises the empty ones, so these figures depend on its size.", "The shares of the highest filled and the lowest empty state are means over any states that are degenerate with them. Those within 0.3 eV can differ, since a flatter band nearby can outweigh that state.", "The rest of the states lies in shells that aren't named, such as most elements' outer s, or in no orbital, as between the atoms. Most metals' empty p shells aren't projected on, so their neighbours' counts and shares take in part of that weight.", "The remaining notes are on the crystal's structure and ground state.", "In our tests on oxides, the gap in r²SCAN with a U missed measured ones by 0.5 eV on average, and was about as often too wide as too narrow.", "r²SCAN+U can choose the wrong magnetic order, or give one to a crystal that really has none."], "caution": "The crystal's structure or ground state is in some doubt; see the notes after the results.", "values": {"filled_shells": {"Fe 3d": {"electrons_per_atom": 6.1, "centre_eV": -3.5, "lower_mark_eV": -6.2, "upper_mark_eV": -0.4}, "Ti 3d": {"electrons_per_atom": 1.9, "centre_eV": -4.94, "lower_mark_eV": -6.3, "upper_mark_eV": -3.0}, "O 2p": {"electrons_per_atom": 5.0, "centre_eV": -4.18, "lower_mark_eV": -6.1, "upper_mark_eV": -2.4}}, "shares_within_0.3_eV_of_the_valence_band_top_percent": {"Fe 3d": 84, "O 2p": 9, "Ti 3d": 5, "the rest": 1}, "shares_within_0.3_eV_of_the_conduction_band_bottom_percent": {"Ti 3d": 93, "O 2p": 5, "Fe 3d": 1, "the rest": 1}, "shares_of_the_highest_filled_state_percent": {"Fe 3d": 83, "O 2p": 12, "Ti 3d": 5, "the rest": 1}, "shares_of_the_lowest_empty_state_percent": {"Ti 3d": 97, "O 2p": 2, "Fe 3d": 1}}, "structure": {"cell": {"a": 10.076, "b": 3.738, "c": 9.78}, "sites": [["Mg", "2a", 0, 0, 0], ["Fe", "2b", 0.5, 0, 0.3873], ["Ti", "4c", 0.1814, 0, 0.3276], ["Ti", "4c", 0.3149, 0, 0.0607], ["O", "2a", 0, 0, 0.4122], ["O", "2b", 0.5, 0, 0.9891], ["O", "4c", 0.1363, 0, 0.1487], ["O", "4c", 0.1868, 0, 0.8817], ["O", "4c", 0.3074, 0, 0.5085], ["O", "4c", 0.3605, 0, 0.241]], "relaxed_in": "r²SCAN+U (U = 2.5 eV on Fe and 1.4 eV on Ti)", "starting_structure": "a calculated one from the Materials Project"}, "ground_state": {"method": "r²SCAN+U", "program": "our DFT code", "energy_above_hull_meV_per_atom": 1, "magnetic_order": "antiferromagnetic"}, "notes_on_the_results": {"notes": ["The remaining notes are on the crystal's structure and ground state.", "The electrons with a U may settle in several states, and this is the lowest that a search found in this cell."]}, "run_times": {"this_property": ["Our DFT code, r²SCAN+U single point with density of states (32 atoms, 6×6×6 k-mesh, 12×12×12 k-mesh for the density of states, spin-polarised): 8.5 min on 16 vCPUs (AMD EPYC)."]}}